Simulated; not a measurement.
{"formula": "RbLaPuBr6", "space_group": "P-31c", "property": "effective masses", "method": {"name": "r²SCAN+rVV10 without spin–orbit coupling or phonons, as the bare bands' conductivity masses, averaged over each edge's carriers at 300 K", "program": "The DFT code and BoltzTraP2 26.3.1"}, "notes": ["A carrier's mass is the harmonic mean over directions.", "The distance to the next band is the least at one k-point, among the states within 0.1 eV of the edge.", "A density-of-states mass is that of one band with both spins which would hold as many carriers.", "The moments are held in their order, which a real crystal may have lost at 300 K. Another order, even of nearly the same energy, can halve or double a heavy mass.", "Values are capped at 50 mₑ. A heavier mass is only rough, and the interpolation's noise can make it far too light.", "In reality an actinide's 5f bands are much changed by spin–orbit coupling and by correlation, which are left out, so the figures for any edge that is made of them are only a rough guide.", "The remaining notes are on the crystal's structure and ground state.", "A partly filled 5f shell has several states in r²SCAN, and a calculation can end in one that is up to 0.1 eV per atom above the lowest, with another gap and another ranking of the magnetic orders.", "r²SCAN puts the filled 5f levels of plutonium too high and the empty ones too low, so the real gap may be much wider than r²SCAN's, as it was by 1.5 to 2 eV in our tests of three dioxides.", "The ground state's two gaps alone don't show whether spin–orbit coupling has inverted the bands.", "With spin–orbit coupling a gap in r²SCAN+rVV10 is usually too narrow, unless the bands are inverted, so it needn't be nearer the real one than the gap without.", "r²SCAN+rVV10 can choose the wrong magnetic order, or give one to a crystal that really has none."], "caution": "Some of these results are doubtful; see the notes after them.", "structure": {"cell": {"a": 7.729, "c": 13.88}, "sites": [["Rb", "2b", 0, 0, 0], ["La", "2c", "1/3", "2/3", 0.25], ["Pu", "2d", "2/3", "1/3", 0.25], ["Br", "12i", 0.0024, 0.3725, 0.1284]], "relaxed_in": "r²SCAN+rVV10", "starting_structure": "a calculated one from the Alexandria database"}, "values": {"electron_mass_mₑ": "over 50", "electron_masses_by_direction_mₑ": {"in the ab plane": 38, "along c": "over 50"}, "electron_density_of_states_mass_mₑ": 18, "effective_density_of_conduction_states_at_300_K_per_cm3": 1.9e+21, "conduction_bottom_at": "M", "distance_to_the_next_conduction_band_of_its_spin_eV": 0.0, "distance_to_the_conduction_bottom_of_the_other_spin_eV": 0.12, "hole_mass_mₑ": "over 50", "hole_masses_by_direction_mₑ": {"in the ab plane": "over 50", "along c": "over 50"}, "hole_density_of_states_mass_mₑ": 25, "effective_density_of_valence_states_at_300_K_per_cm3": 3.2e+21, "valence_top_at": "M", "distance_to_the_next_valence_band_of_its_spin_eV": 0.0, "distance_to_the_valence_top_of_the_other_spin_eV": "over 3"}, "ground_state": {"method": "r²SCAN+rVV10", "program": "dft", "energy_above_hull_meV_per_atom": 74, "magnetic_order": "ferromagnetic", "kind_of_order_is_decided_in_this_method": false}, "notes_on_the_results": {"notes": ["Spin–orbit coupling, which is left out, takes much of r²SCAN+rVV10's gap, so the real masses may be far from these, and even several times lighter.", "Electrons, whose edge lies at M: 37.6 mₑ in the ab plane and 220 along c, with a harmonic mean of 52. Their density-of-states mass, that of one band with both spins which would hold as many carriers as all their valleys do, is 17.7 mₑ. At the edge's own wavevector, the next band of its spin lies 0.02 eV higher. Among the states within 0.1 eV of the edge, that vertical distance falls to zero. The other spin's edge lies about 0.12 eV higher.", "Holes, whose edge lies at M: 83 mₑ in the ab plane and 1200 along c, with a harmonic mean of 120. Their density-of-states mass, that of one band with both spins which would hold as many carriers as all their valleys do, is 25.1 mₑ. At the edge's own wavevector, the next band of its spin lies 0.01 eV lower. Among the states within 0.1 eV of the edge, that vertical distance falls to zero. The other spin's edge lies about 4.34 eV lower.", "The gap of these bands, 0.52 eV, is well under HSE06's, 1.59, so their edges may be other states than the real ones, or have other shapes.", "The remaining notes are on the crystal's structure and ground state.", "The ground state's moments on plutonium are the spins alone, without the orbital moments that spin–orbit coupling brings. The real moments on plutonium, and their order, may be quite different, or they may vanish.", "The magnetic order is undecided, since the lowest states are too close to rank with confidence. The spins lie 7.7 Å or more apart and hardly couple, so they would be paramagnetic at all but the lowest temperatures."], "on_the_method": {"known_error": "We have no test on magnets or on bands as narrow as its electrons' and holes', whose masses depend strongly on the functional, and whose real carriers often hop as small polarons."}}, "run_times": {"this_property": ["r²SCAN+rVV10 single point with band energies, 4 runs (18 atoms, 75 k-points, spin-polarised): from 67 s (bands at 12 k-points) to 6.2 min (bands at 320 k-points) on 16 vCPUs (Intel Xeon), summing to 15 min.", "BoltzTraP2, band interpolation and Boltzmann transport (18 atoms, 42 bands, 52 irreducible k-points): 5 s on 4 vCPUs (AMD EPYC).", "Together these used 4.0 vCPU-hours."]}}